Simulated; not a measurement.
{"reaction": "B(NMe2)2(OH) → B(NMe2)2 + OH", "what": "Loss of OH from bis(dimethylamino)(hydroxy)borane as a radical, in the gas", "ligands": {"NMe2": "dimethylamido", "OH": "hydroxo"}, "about": "Each species is calculated as one uncharged molecule in vacuum, in its lowest form found, whatever its form in a real solid, liquid or vapour. Molecules are chosen to fill series, and some have never been made.", "series": ["Loss of OH from M(NMe2)2(OH) as a radical, in the gas", "Loss of X from B(NMe2)2X as a radical, in the gas", "Loss of OH from B(OH)Z2 as a radical, in the gas", "Loss of OH from B(OH)ₙ(NMe2)₃₋ₙ as a radical, in the gas"], "method": {"program": "The DFT code, in Gaussian basis sets, with all electrons and scalar relativity (X2C).", "structures": "Shapes, conformers and spins were searched with the learned potential OrbMol-v2. The lowest few of each spin were then relaxed in PBE0-D3(BJ), which also gave the harmonic vibrations. That used x2c-TZVPPall on C and H, and the energies' basis on other atoms.", "energies": "Single points on those structures, each with a search for lower electronic states, in x2c-TZVPPall (quadruple zeta from K on) with added diffuse functions, and with no counterpoise correction. Open shells are unrestricted, and so is a singlet where that lowers it. Each species has the spin that is lowest in ωB97M-V, which is the main method. ωB97M(2) is a double hybrid.", "CCSD(T)": "On restricted Hartree–Fock orbitals, in x2c-TZVPPall, plus MP2's change on going to x2c-QZVPPall with added diffuse functions. Hf to Hg instead have cc-pwCVTZ-PP and cc-pwCVQZ-PP, with core potentials. The valence is correlated, with any shells just under it, and the rest is frozen. It isn't extrapolated to a complete basis.", "thermal_terms": "An ideal gas at 1 bar, of rigid rotors with PBE0-D3(BJ)'s unscaled harmonic vibrations. The entropy of modes under about 100 cm⁻¹ is damped by Grimme's formula. Only one conformer counts, so entropies and free energies of floppy molecules are rough. All the methods share these terms, and the spin–orbit shift.", "charges_and_bond_orders": "Intrinsic charges and spin populations come from the DFT code's own form of intrinsic atomic orbitals, and bond orders are Wiberg–Mayer indices in similar orbitals.", "spin_orbit_coupling": "Only degenerate radicals' first-order lowering is counted, from their PBE0 orbitals, or for a free atom from the DFT code's built-in PBE atom."}, "check_against_measurements": "This reaction counts as unchecked, as the check had too few cases like it. On 36 measured main-group bond enthalpies (nearly all to H, halogens or alkyls, and none of them to Ga or In), ωB97M-V is off by a mean of 10 kJ/mol (3.1%), and passes the marks that were set beforehand.", "check_of_the_search": "Of 139 random reactions that were searched again, with 2.5 times the effort and other random starts, 0 of 263 species and 2 of 32 saddles came out over 4 kJ/mol lower. The largest fall in a barrier was 41 kJ/mol (13%). The reaction enthalpies moved by a mean of 0.1 kJ/mol (0.04%). That leaves out 1 whose repeat hadn't ended.", "products_less_reactants": {"enthalpy_at_298_K_kJ_per_mol": {"ωB97M-V": 594.8, "PBE0-D3(BJ)": 568.5, "r²SCAN-D4": 561.4, "ωB97M(2)": 590.6, "CCSD(T)": 586.1}, "agreement": "The 5 values agree on its sign. They span 33 kJ/mol, or 6% of ωB97M-V's.", "its_parts_kJ_per_mol": {"ωB97M-V electronic energy": 611.1, "spin–orbit shift": -0.8, "PBE0-D3(BJ) zero-point energy": -21.9, "heating to 298 K": 6.4}, "PBE0-D3(BJ)_entropy_at_298_K_J_per_mol_K": 163, "ωB97M-V_Gibbs_energy_at_1_bar_kJ_per_mol": {"298 K": 546, "500 K": 513, "700 K": 480}, "D3(BJ)_dispersion's_part_of_PBE0's_value_kJ_per_mol": 5.0}, "the_broken_bond_in_PBE0-D3(BJ)": {"ligand": "OH", "distances_Å": {"B–O": 1.388}, "bond_order": 1.05, "relaxed_force_constant_N_per_m": 541, "ligand's_intrinsic_charge_e": -0.25, "ligand's_Bader_charge_e": -0.81, "electronic_energy_to_part_the_unrelaxed_fragments_kJ_per_mol": 592, "their_relaxation_afterwards_kJ_per_mol": {"the rest": -7, "the ligand": -1}}, "ceilings_on_the_rate": {"method": "A rough ceiling, as no path was searched: the equilibrium constant, times the rate at which the two products would rejoin if every collision of hard spheres 5 Å across did so, and at most kT/h. A barrier to rejoining, a change of spin or the need to line up makes the real rate lower, perhaps by powers of ten. It's the forward rate alone, in the high-pressure limit, so a small molecule at a reactor's pressure can be far slower, and a surface far faster. The rates aren't checked against measurements, and an error of 10 kJ/mol changes one 8-fold at 300 °C. The methods share their entropies, whose error can be tenfold too, and isn't in the spread.", "200 °C": {"log10_of_the_rate_per_s": {"ωB97M-V": -47.1, "PBE0-D3(BJ)": -44.2, "r²SCAN-D4": -43.4, "ωB97M(2)": -46.7, "CCSD(T)": -46.2}, "spread_across_methods_in_powers_of_ten": 3.7, "in_ωB97M-V": {"set_by": "the products' parting", "ΔH_kJ_per_mol": 596, "log10_of_the_prefactor_of_exp(−ΔH/RT)_per_s": 18.6}}, "300 °C": {"log10_of_the_rate_per_s": {"ωB97M-V": -35.7, "PBE0-D3(BJ)": -33.3, "r²SCAN-D4": -32.6, "ωB97M(2)": -35.3, "CCSD(T)": -34.9}, "spread_across_methods_in_powers_of_ten": 3.0, "in_ωB97M-V": {"set_by": "the products' parting", "ΔH_kJ_per_mol": 596, "log10_of_the_prefactor_of_exp(−ΔH/RT)_per_s": 18.6}}, "400 °C": {"log10_of_the_rate_per_s": {"ωB97M-V": -27.6, "PBE0-D3(BJ)": -25.6, "r²SCAN-D4": -25.1, "ωB97M(2)": -27.3, "CCSD(T)": -27.0}, "spread_across_methods_in_powers_of_ten": 2.6, "in_ωB97M-V": {"set_by": "the products' parting", "ΔH_kJ_per_mol": 595, "log10_of_the_prefactor_of_exp(−ΔH/RT)_per_s": 18.6}}}, "species": [{"species": "B(NMe2)2(OH)", "name": "bis(dimethylamino)(hydroxy)borane", "formula": "C4H13BN2O", "spin": "singlet", "starts_relaxed": {"by the learned potential": 32, "by DFT, until clearly higher": 1}, "in_PBE0-D3(BJ)": {"bonds_to_the_centre": [{"ligand": "NMe2", "count": 1, "distances_Å": {"B–N": 1.432}, "bond_order": 1.11, "relaxed_force_constant_N_per_m": 537, "ligand's_intrinsic_charge_e": -0.13}, {"ligand": "NMe2", "count": 1, "distances_Å": {"B–N": 1.421}, "bond_order": 1.14, "relaxed_force_constant_N_per_m": 570, "ligand's_intrinsic_charge_e": -0.1}, {"ligand": "OH", "count": 1, "distances_Å": {"B–O": 1.388}, "bond_order": 1.05, "relaxed_force_constant_N_per_m": 541, "ligand's_intrinsic_charge_e": -0.25}], "angles_degrees": {"N–B–N": [123], "N–B–O": [116, 121]}, "centre's_charge_e": {"intrinsic": 0.49, "Bader": 2.29}, "dipole_moment_D": 1.51, "highest_filled_level_eV": -5.93, "orbital_gap_eV": 5.66, "zero_point_energy_kJ_per_mol": 487.8, "entropy_at_298_K_J_per_mol_K": 413, "strongest_harmonic_infrared_bands_[cm⁻¹,km/mol]": [[1425, 139], [1448, 164], [1576, 363], [2988, 191], [3024, 174]], "atoms_Å": "B 0.000 0.000 0.000; C -1.296 1.873 -1.114; N -1.033 0.480 -0.868; C -2.025 -0.389 -1.441; H -1.175 2.142 -2.172; H -2.327 2.125 -0.832; H -0.632 2.500 -0.522; H -1.734 -1.435 -1.336; H -2.139 -0.195 -2.515; H -3.016 -0.254 -0.983; C 2.077 0.403 1.332; N 1.217 0.701 0.215; C 1.804 1.616 -0.725; H 3.023 -0.047 1.003; H 2.325 1.316 1.889; H 1.587 -0.294 2.008; H 2.817 1.289 -0.993; H 1.890 2.634 -0.321; H 1.219 1.659 -1.642; O -0.150 -1.202 0.678; H -1.057 -1.502 0.699"}}, {"species": "B(NMe2)2", "name": "bis(dimethylamido)boron", "formula": "C4H12BN2", "spin": "doublet", "⟨S²⟩_in_ωB97M-V": 0.752, "starts_relaxed": {"by the learned potential": 32, "by DFT, until clearly higher": 1}, "in_PBE0-D3(BJ)": {"bonds_to_the_centre": [{"ligand": "NMe2", "count": 2, "distances_Å": {"B–N": 1.402}, "bond_order": 1.27, "relaxed_force_constant_N_per_m": 597, "ligand's_intrinsic_charge_e": -0.07}], "angles_degrees": {"N–B–N": [130]}, "centre's_charge_e": {"intrinsic": 0.14, "Bader": 1.55}, "centre's_intrinsic_spin_population": 0.91, "dipole_moment_D": 1.54, "highest_filled_level_eV": -4.62, "orbital_gap_eV": 4.05, "zero_point_energy_kJ_per_mol": 443.4, "entropy_at_298_K_J_per_mol_K": 392, "strongest_harmonic_infrared_bands_[cm⁻¹,km/mol]": [[1171, 118], [1442, 99], [1593, 358], [2999, 352], [3041, 149]], "atoms_Å": "B 0.000 0.000 0.000; C -2.283 0.963 0.048; N -1.232 0.177 0.646; C -1.625 -0.465 1.880; H -1.943 1.362 -0.906; H -2.570 1.802 0.693; H -3.179 0.355 -0.126; H -2.582 -0.983 1.745; H -0.886 -1.205 2.181; H -1.754 0.254 2.698; C 1.622 -0.373 1.903; N 1.231 -0.434 0.513; C 2.283 -0.893 -0.360; H 0.882 0.170 2.487; H 1.749 -1.371 2.341; H 2.579 0.152 2.002; H 1.945 -0.851 -1.394; H 2.569 -1.927 -0.130; H 3.180 -0.269 -0.259"}}, {"species": "OH", "name": "hydroxyl radical", "formula": "HO", "smiles": "[OH]", "spin": "doublet", "⟨S²⟩_in_ωB97M-V": 0.753}], "run_times": ["search over shapes, conformers and spins, with the learned potential OrbMol-v2, 3 runs (2 to 21 atoms): 14 to 65 s each on 4 vCPUs (AMD EPYC, Intel Xeon).", "PBE0-D3(BJ) relaxations and vibrations, in the DFT code, 2 runs (19 to 21 atoms): 85 to 105 s each on 8 vCPUs (AMD EPYC).", "single points in four functionals, with PBE0's charges and bond orders, in the DFT code, 2 runs (19 to 21 atoms): 53 to 105 s each on 8 vCPUs (AMD EPYC).", "PBE0-D3(BJ) relaxations and vibrations, in the DFT code (2 atoms): 5 s on 4 vCPUs (AMD EPYC).", "single points in four functionals, with PBE0's charges and bond orders, in the DFT code (2 atoms): 8 s on 4 vCPUs (AMD EPYC).", "CCSD(T) in a triple-zeta basis, and MP2 in a quadruple-zeta one, in the DFT code, 2 runs (19 to 21 atoms): 394 to 1,073 s each on 16 vCPUs (AMD EPYC).", "CCSD(T) in a triple-zeta basis, and MP2 in a quadruple-zeta one, in the DFT code (2 atoms): 3 s on 4 vCPUs (AMD EPYC).", "PBE0-D3(BJ) single points of the two unrelaxed fragments, in the DFT code (19 atoms): 10 s on 4 vCPUs (AMD EPYC)."]}